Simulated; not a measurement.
{"property": "core-level binding energies and their shifts (XPS)", "surface": "hydroxylated anatase TiO₂(001), with 4.7 terminal OH per nm²", "species": "BuPO3H2 (butylphosphonic acid), adsorbed whole. 1 of its O is bonded to 1 Ti of the surface. It donates 2 hydrogen bonds. Within the slab 1 Ti–O bond formed.", "structure_from": "r²SCAN+rVV10 in our DFT code relaxed it, after a search with a learned potential. It's the lowest structure found in which the adsorbate stays whole, and its reactions, which may lead lower, weren't searched for. In that functional it lies at -1.78 eV from the clean slab and the free adsorbate.", "series": ["Core levels after adsorption of butyl compounds, BuX, on hydroxylated anatase TiO₂(001), with 4.7 terminal OH per nm², changing the head group X", "Core levels after adsorption of BuPO3H2 on hydroxylated crystalline oxides, changing the oxide"], "slab": "The slab was cut from the bulk crystal, with 4 trilayers, of which the lowest 2 are held. Split water has opened every third row of its Ti–O–Ti bridges, at places that were sought with the learned potential PET-MAD and ranked in r²SCAN+rVV10. Its back has the same ending, which is held too. Here its cell has 23 H, 81 O, 36 Ti, 4 C and P in all, on 1.28 nm², which makes 0.78 of the added species per nm². The spacing of the opened rows is this cell's, and the slab leaves out the real clean face's reconstruction. One OH in six gives no hydrogen bond.", "definition": "A binding energy is the energy that takes one electron out of that atom's core shell, with the other electrons relaxed and the nuclei held, as in the main line of an X-ray photoelectron spectrum (XPS). It counts from the clean face's vacuum level, with the substrate's own lines held where they are on the clean face, as spectra are aligned in practice. A measured spectrum counts from the sample's Fermi level, and so lies several eV lower, so it's the distances between the lines here, the substrate's included, that compare with one. A shift is this line less the other, so that a positive one is a higher binding energy. Its initial-state part is the change in the depth of the shell's Kohn–Sham level without a hole, and its final-state part is the rest, which is negative where the hole is better screened. Satellites, multiplets and vibrations are left out.", "method": "Plane-wave PAW DFT in VASP 6.6.1, in r²SCAN, HSE06 and PBEsol, all on that one structure, with a cutoff of 450 eV, real-space projectors, Gaussian smearing of 0.05 eV, a shifted 2×2 mesh, and the Coulomb kernel cut off across the vacuum. The PAW files are H, O, Ti_sv, C and P_GW. Each energy is the difference of two self-consistent total energies, with and without the hole (ΔSCF). The hole is spherical and has no spin, and the rest of the core is frozen. The runs have no spin. The electron leaves the slab. Our own classical correction turns the thin slab, with a hole in every cell, into a thick solid with one hole. It treats the hole as a charge in a layered dielectric (after Komsa and Pasquarello, Phys. Rev. Lett. 110, 095505, 2013), whose permittivity is the slab's own answer to a field in r²SCAN. With a hole the bands' fillings are held, with few or no empty bands, so VASP's warnings of too few bands and of their order are expected. The energy is minimised until a step gains under 3 meV, or for at most 16 steps (twice, if those still gain over 30), in PBEsol from the ground state's orbitals, and then in each other functional from the last one's. That aims at the state which grows out of the ground state, though where the hole pulls an empty level down, electrons can drift into it. HSE06 took one point of that mesh, plus r²SCAN's change from there to the whole mesh. Charges are Bader's, from critic2, and count the hole's own. They're only a rough guide to a shift, since a hole makes its atom's basin swell, and the border between two atoms of one element moves easily. So a species' gain of Bader electrons overstates what the hole draws from the slab, most of all where its atom is bonded to the surface. A bond here is a distance within about 0.4 Å of the sum of two covalent radii.", "scale": "The calculation gives only differences, so each functional is made to match one measured line of each element, which no shift depends on: P 2p3/2 at 137.04 eV in PH3 gas (our estimate from the 136.87 eV of Perry et al., 1974, on a later calibration); O 1s at 539.9 eV in H2O gas (as given by Ozaki et al., 2016); C 1s at 290.84 eV in CH4 gas (as given by Wang and Chong, 2025); Ti 2p3/2 at 453.8 eV from the Fermi level in titanium (as given by the X-Ray Data Booklet), with HSE06 made to match r²SCAN on TiCl4 gas instead. ", "known_errors": "Our lab check was on OH, water and small molecules on oxides, half of them on TiO₂. r²SCAN missed 14 measured shifts between two lines of one element in one sample by 0.30 eV on average, or 11% of their mean size (HSE06 by 0.31 eV and PBEsol by 0.29 eV), and by 1.1 at most, and had the right sign in 14 of the 14 of 0.2 eV or more. It missed 4 distances between lines of unlike elements by 0.34 eV on average, or 0.16% (HSE06 by 0.26 eV and PBEsol by 0.53 eV), and by 0.5 at most. That met our own marks. It had no case like this one, with such a species on this sort of substrate, so these values' errors may be larger. A transition metal's own line in a compound is less sure: r²SCAN missed 6 measured shifts of Ti, Cr, Fe and Co between gases by 0.45 eV on average, or 18% (HSE06 by 0.30 eV). The scale of Ti is set in a metallic crystal, and carries over to other materials less well. On such scales r²SCAN's binding energies of gases were off from measurements by -0.1 to +0.1 eV for Sn, -1.2 to -0.3 eV for Ti, -1.1 to -0.3 eV for Cr, +0.3 to +0.4 eV for Fe and +0.2 to +0.9 eV for Co (at most 0.3%), and no other element was tested. A distance between such a line and another element's has that error too, and shifts between like compounds should be surer. On the molecules by which we chose the PAW files, r²SCAN's shifts differed on average from those of all-electron PySCF, whose whole core relaxes, by 0.25 eV for P (7%; 6 molecules; 0.10 eV in the final-state part alone), 0.03 eV for O (2%; 8 molecules; 0.05 eV in the final-state part alone), 0.05 eV for C (1%; 10 molecules; 0.03 eV in the final-state part alone) and 0.09 eV for Ti (3%; 3 molecules; 0.10 eV in the final-state part alone). In tests on a few insulators and semiconductors, a line moved by 0.03 eV on average and 0.16 at most with the holes twice as far apart, at the same coverage (21 holes, in PBEsol); by 0.03 eV on average and 0.10 at most with a thicker slab (9 holes, in PBEsol); by 0.01 eV on average and 0.08 at most with a finer k-mesh (15 holes, in PBEsol); by 0.03 eV on average and 0.13 at most with a cutoff of 600 eV and exact projectors (9 holes, in r²SCAN). Between our thin slabs of one compound, the distance of the substrate's own lines from each other varies by up to about 0.4 eV (0.7 in SrTiO₃). No shift of a surface species from a free molecule was checked against measurements, and such a one also has the error of the face's vacuum level. The lines are for this coverage, and include the field of the species in the other cells. In three PBEsol tests outside metals, a quarter of the coverage moved a line by 0.14 to 0.37 eV, or 14 to 27% of the species' change to the vacuum level. A line also depends on its structure: bonds 0.02 Å shorter moved one molecule's Hf 4f by 0.22 eV.", "substrate": {"about": "Its own lines are of a hole on one atom near the clean slab's middle, which is only 5 Å under its outermost atoms, moved by their initial-state shifts to the mean of that element's atoms there.", "binding_energy_eV": {"Ti 2p3/2": {"r²SCAN": 463.5, "HSE06": 463.84, "PBEsol": 463.03}, "O 1s": {"r²SCAN": 535.65, "HSE06": 535.76, "PBEsol": 535.69}}, "standard_deviation_of_those_atoms'_levels_in_r²SCAN_eV": {"Ti": 0.06, "O": 0.12}, "electronic_permittivity_in_the_slab's_middle_in_r²SCAN": 5.6, "change_of_the_vacuum_level_from_the_clean_face's_in_r²SCAN_eV": -0.63}, "lines": [{"line": "P 2p3/2", "atom": "P1", "which_is": "P in BuPO3H2, bonded to 3 O and C", "atoms_like_it_with_itself": 1, "bond_lengths_ang": {"O": [1.52, 1.53, 1.57], "C": [1.78]}, "height_over_the_clean_face's_outermost_heavy_atom_ang": 1.6, "binding_energy_eV": {"r²SCAN": 139.16, "HSE06": 139.32, "PBEsol": 138.83}, "shifts": [{"from": "free BuPO3H2's P bonded to 3 O and C", "eV": {"r²SCAN": -0.09, "HSE06": -0.04, "PBEsol": -0.19}, "initial-state_part_in_r²SCAN_eV": 1.28, "final-state_part_in_r²SCAN_eV": -1.37}], "in_r²SCAN": {"bader_charge_without_and_with_the_hole_e": [3.52, 2.81], "species'_gain_of_bader_electrons_with_the_hole": 0.19, "correction_for_the_hole's_images_already_included_eV": 2.87}}, {"line": "O 1s", "atom": "O2", "which_is": "O in BuPO3H2, bonded to P, and to Ti of the surface", "atoms_like_it_with_itself": 1, "bond_lengths_ang": {"P": [1.52], "surface Ti": [1.93]}, "height_over_the_clean_face's_outermost_heavy_atom_ang": 0.4, "binding_energy_eV": {"r²SCAN": 537.02, "HSE06": 537.06, "PBEsol": 537.0}, "shifts": [{"from": "the substrate's own line", "eV": {"r²SCAN": 1.36, "HSE06": 1.31, "PBEsol": 1.31}, "initial-state_part_in_r²SCAN_eV": 0.01, "final-state_part_in_r²SCAN_eV": 1.35}, {"from": "free BuPO3H2's O bonded to P", "eV": {"r²SCAN": 0.3, "HSE06": 0.36, "PBEsol": 0.17}, "initial-state_part_in_r²SCAN_eV": 2.06, "final-state_part_in_r²SCAN_eV": -1.76}], "in_r²SCAN": {"bader_charge_without_and_with_the_hole_e": [-1.44, -0.84], "species'_gain_of_bader_electrons_with_the_hole": 0.23, "correction_for_the_hole's_images_already_included_eV": 2.71}}, {"line": "C 1s", "atom": "C3", "which_is": "C in BuPO3H2, bonded to 2 H, C and P", "atoms_like_it_with_itself": 1, "bond_lengths_ang": {"H": [1.09, 1.09], "C": [1.54], "P": [1.78]}, "height_over_the_clean_face's_outermost_heavy_atom_ang": 2.8, "binding_energy_eV": {"r²SCAN": 290.68, "HSE06": 290.79, "PBEsol": 290.68}, "shifts": [{"from": "free BuPO3H2's C bonded to 2 H, C and P", "eV": {"r²SCAN": -0.17, "HSE06": -0.12, "PBEsol": -0.24}, "initial-state_part_in_r²SCAN_eV": 0.81, "final-state_part_in_r²SCAN_eV": -0.98}], "in_r²SCAN": {"bader_charge_without_and_with_the_hole_e": [-0.66, -1.41], "species'_gain_of_bader_electrons_with_the_hole": 0.14, "correction_for_the_hole's_images_already_included_eV": 3.06}}, {"line": "O 1s", "atom": "O4", "which_is": "O in BuPO3H2, bonded to H and P", "atoms_like_it_with_itself": 1, "bond_lengths_ang": {"H": [1.07], "P": [1.53]}, "hydrogen_bonds": ["donated to O, 1.39 Å from the H"], "height_over_the_clean_face's_outermost_heavy_atom_ang": 2.1, "binding_energy_eV": {"r²SCAN": 537.91, "HSE06": 537.94, "PBEsol": 537.85}, "shifts": [{"from": "the substrate's own line", "eV": {"r²SCAN": 2.26, "HSE06": 2.19, "PBEsol": 2.16}, "initial-state_part_in_r²SCAN_eV": 0.16, "final-state_part_in_r²SCAN_eV": 2.1}, {"from": "free BuPO3H2's O bonded to H and P", "eV": {"r²SCAN": -1.58, "HSE06": -1.53, "PBEsol": -1.61}, "initial-state_part_in_r²SCAN_eV": 0.03, "final-state_part_in_r²SCAN_eV": -1.61}], "in_r²SCAN": {"bader_charge_without_and_with_the_hole_e": [-1.47, -0.83], "species'_gain_of_bader_electrons_with_the_hole": 0.19, "correction_for_the_hole's_images_already_included_eV": 2.89}}, {"line": "O 1s", "atom": "O5", "which_is": "O in BuPO3H2, bonded to H and P", "atoms_like_it_with_itself": 1, "bond_lengths_ang": {"H": [0.99], "P": [1.57]}, "hydrogen_bonds": ["donated to O, 1.70 Å from the H"], "height_over_the_clean_face's_outermost_heavy_atom_ang": 1.3, "binding_energy_eV": {"r²SCAN": 538.51, "HSE06": 538.55, "PBEsol": 538.39}, "shifts": [{"from": "the substrate's own line", "eV": {"r²SCAN": 2.86, "HSE06": 2.79, "PBEsol": 2.71}, "initial-state_part_in_r²SCAN_eV": 0.74, "final-state_part_in_r²SCAN_eV": 2.12}, {"from": "free BuPO3H2's O bonded to H and P", "eV": {"r²SCAN": -0.96, "HSE06": -0.91, "PBEsol": -1.04}, "initial-state_part_in_r²SCAN_eV": 0.62, "final-state_part_in_r²SCAN_eV": -1.58}], "in_r²SCAN": {"bader_charge_without_and_with_the_hole_e": [-1.46, -0.88], "species'_gain_of_bader_electrons_with_the_hole": 0.18, "correction_for_the_hole's_images_already_included_eV": 2.8}}, {"line": "C 1s", "atom": "C6", "which_is": "C in BuPO3H2, bonded to 2 H and 2 C", "atoms_like_it_with_itself": 2, "bond_lengths_ang": {"H": [1.09, 1.1], "C": [1.52, 1.53]}, "height_over_the_clean_face's_outermost_heavy_atom_ang": 3.1, "binding_energy_eV": {"r²SCAN": 290.47, "HSE06": 290.54, "PBEsol": 290.46}, "shifts": [{"from": "free BuPO3H2's C bonded to 2 H and 2 C (the mean of 2 such atoms, at 290.74 eV in r²SCAN, which lie from 290.71 to 290.77)", "eV": {"r²SCAN": -0.27, "HSE06": -0.23, "PBEsol": -0.33}, "initial-state_part_in_r²SCAN_eV": 0.54, "final-state_part_in_r²SCAN_eV": -0.81}], "in_r²SCAN": {"bader_charge_without_and_with_the_hole_e": [0.08, -1.07], "species'_gain_of_bader_electrons_with_the_hole": 0.08, "range_of_the_like_atoms'_initial-state_shifts_from_this_one_eV": [0.0, 0.21], "correction_for_the_hole's_images_already_included_eV": 3.14}}, {"line": "C 1s", "atom": "C7", "which_is": "C in BuPO3H2, bonded to 3 H and C", "atoms_like_it_with_itself": 1, "bond_lengths_ang": {"H": [1.09, 1.09, 1.09], "C": [1.52]}, "height_over_the_clean_face's_outermost_heavy_atom_ang": 2.8, "binding_energy_eV": {"r²SCAN": 290.3, "HSE06": 290.35, "PBEsol": 290.25}, "shifts": [{"from": "free BuPO3H2's C bonded to 3 H and C", "eV": {"r²SCAN": -0.33, "HSE06": -0.29, "PBEsol": -0.4}, "initial-state_part_in_r²SCAN_eV": 0.59, "final-state_part_in_r²SCAN_eV": -0.92}], "in_r²SCAN": {"bader_charge_without_and_with_the_hole_e": [0.11, -1.09], "species'_gain_of_bader_electrons_with_the_hole": 0.07, "correction_for_the_hole's_images_already_included_eV": 3.11}}, {"line": "Ti 2p3/2", "atom": "Ti8", "which_is": "surface Ti bonded to 5 O, and to O of the species", "atoms_like_it_with_itself": 1, "bond_lengths_ang": {"O": [1.87, 1.93, 1.93, 1.96, 2.08], "species O": [1.93]}, "height_over_the_clean_face's_outermost_heavy_atom_ang": -1.5, "binding_energy_eV": {"r²SCAN": 463.64, "HSE06": 463.99, "PBEsol": 463.17}, "shifts": [{"from": "the substrate's own line", "eV": {"r²SCAN": 0.14, "HSE06": 0.15, "PBEsol": 0.14}, "initial-state_part_in_r²SCAN_eV": 0.03, "final-state_part_in_r²SCAN_eV": 0.11}], "in_r²SCAN": {"bader_charge_without_and_with_the_hole_e": [2.37, 2.16], "correction_for_the_hole's_images_already_included_eV": 2.45}}, {"line": "O 1s", "atom": "O9", "which_is": "surface O bonded to H and 2 Ti", "atoms_like_it_with_itself": 1, "bond_lengths_ang": {"H": [0.97], "Ti": [1.91, 2.59]}, "height_over_the_clean_face's_outermost_heavy_atom_ang": -0.8, "binding_energy_eV": {"r²SCAN": 536.86, "HSE06": 536.91, "PBEsol": 536.77}, "shifts": [{"from": "the substrate's own line", "eV": {"r²SCAN": 1.21, "HSE06": 1.16, "PBEsol": 1.09}, "initial-state_part_in_r²SCAN_eV": -0.01, "final-state_part_in_r²SCAN_eV": 1.22}], "in_r²SCAN": {"bader_charge_without_and_with_the_hole_e": [-1.26, -0.81], "correction_for_the_hole's_images_already_included_eV": 2.48}}, {"line": "Ti 2p3/2", "atom": "Ti10", "which_is": "surface Ti bonded to 6 O", "atoms_like_it_with_itself": 1, "bond_lengths_ang": {"O": [1.7, 1.92, 1.97, 2.0, 2.07, 2.59]}, "height_over_the_clean_face's_outermost_heavy_atom_ang": -1.5, "binding_energy_eV": {"r²SCAN": 463.06, "HSE06": 463.28, "PBEsol": 462.62}, "shifts": [{"from": "the substrate's own line", "eV": {"r²SCAN": -0.44, "HSE06": -0.56, "PBEsol": -0.41}, "initial-state_part_in_r²SCAN_eV": -0.8, "final-state_part_in_r²SCAN_eV": 0.36}], "in_r²SCAN": {"bader_charge_without_and_with_the_hole_e": [2.28, 2.1], "correction_for_the_hole's_images_already_included_eV": 2.44}}], "agreement_of_the_functionals": {"shifts_whose_sign_they_agree_on": 12, "shifts_whose_sign_they_disagree_on": 0, "other_shifts_within_0.1_eV_of_zero_in_one_or_more": 1, "their_mean_span": "0.11 eV, or 12% of the shifts' mean size"}, "clean_face's_top_atoms'_binding_energies_in_r²SCAN_eV": ["O bonded to H and Ti, 0.1 Å deep: 536.17", "O bonded to H and Ti, 0.1 Å deep: 536.97", "Ti bonded to 5 O, 1.7 Å deep: 463.21", "O bonded to 2 Ti, 0.9 Å deep: 535.73", "O bonded to 3 Ti, 1.9 Å deep: 535.79", "O bonded to 3 Ti, 3.5 Å deep: 535.63"], "structure": {"about": "In Å, with z along the outward normal. The atoms with lines are numbered, and the rest of the species and the slab's nearest atoms follow.", "cell_ang": [[11.325, 0.0, 0.0], [0.0, 11.325, 0.0], [0.0, 0.0, 26.0]], "atoms": ["P1 0.00 0.00 0.00", "O2 0.75 0.49 -1.23", "C3 0.11 1.27 1.24", "O4 0.59 -1.31 0.54", "O5 -1.54 -0.13 -0.28", "C6 -0.06 3.82 1.48", "C7 1.38 4.19 1.17", "Ti8 0.99 0.76 -3.12", "O9 1.18 5.93 -2.42", "Ti10 1.01 -2.90 -3.10", "C -0.53 2.57 0.73", "H 2.09 3.41 1.47", "H 1.52 4.36 0.10", "H 1.68 5.11 1.69", "H -0.71 4.65 1.20", "H -0.19 3.67 2.56", "H -1.62 2.48 0.80", "H -0.30 2.70 -0.33", "H 1.18 1.40 1.43", "H -0.35 0.92 2.16", "H 0.73 -2.08 -0.19", "H -1.85 -0.65 -1.07", "H 2.11 6.02 -2.14", "O 0.87 -3.04 -1.19", "O -2.65 -1.02 -2.52", "O 1.05 -1.20 -3.15", "O 0.99 2.59 -2.75", "Ti 0.99 4.27 -3.35", "O -0.87 0.71 -3.63", "O 2.86 0.74 -3.61", "O -0.89 -3.15 -3.56", "O 2.93 -3.22 -3.51", "H 0.67 -3.95 -0.91", "O 1.02 -3.27 -5.13", "O 1.00 0.73 -5.20", "O 2.92 4.28 -3.65", "Ti -2.77 0.64 -3.34", "O -0.93 4.44 -3.59", "Ti -0.82 0.63 -5.60", "Ti 2.83 0.61 -5.58", "Ti -0.86 -3.19 -5.52", "Ti -2.76 -2.73 -3.14", "Ti 2.88 -3.21 -5.53", "O 0.99 4.38 -5.22", "O -2.96 -3.74 -1.69", "O -2.77 2.33 -2.60"]}, "run_times": ["the ground state of a slab in VASP, in PBEsol and then r²SCAN, with its answer to a field (145 atoms): 1,887 s on 16 vCPUs (Intel Xeon).", "the ground state of a slab in VASP, in PBEsol and then r²SCAN and then HSE06 (145 atoms): 4,093 s on 16 vCPUs (AMD EPYC).", "a core hole of a slab in VASP, in PBEsol and then r²SCAN, 10 runs (145 atoms): 654 to 1,421 s each on 16 vCPUs (AMD EPYC, Intel Xeon).", "a core hole of a slab in VASP, in PBEsol and then r²SCAN and then HSE06, 10 runs (145 atoms): 2,840 to 4,223 s each on 16 vCPUs (AMD EPYC, Intel Xeon)."]}